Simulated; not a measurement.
{"formula": "FrPbAs", "space_group": "R3m", "property": "orbital make-up of the electronic states", "method": {"name": "r²SCAN+rVV10, with Löwdin's projections of the states", "program": "our DFT code", "known_error": "In our tests on 61 crystals, our DFT code and VASP agreed within 0.05 eV on a centre and 1 point on a share nine times in ten, but another choice of orbitals often changes a share by 10 to 60% of itself, and typically moves a centre by 0.1 eV, or by 0.3 for an early metal's d and 0.7 for a metal's p."}, "notes": ["Our DFT code projects the states on free atoms' orbitals, made orthogonal by Löwdin's method, and our own script averages over energy, so counts and shares are approximate.", "A shell's centre is the mean energy of the middle 80% of its filled states, over all its element's atoms, and its marks are the means around their 10% and 90% points. Its count includes its share of the bonds, so a formally empty shell has one too.", "Energies are from the valence-band top, and states are counted down to −17 eV. A shell may have gaps between its marks, so its centre is a mean and needn't be a level. Weight in a distant band can pull a mark far out, and the centre too.", "The shares of the highest filled and the lowest empty state are means over any states that are degenerate with them. Those within 0.3 eV can differ, since a flatter band nearby can outweigh that state.", "The rest of the states lies in shells that aren't named, such as most elements' outer s, or in no orbital, as between the atoms. Most metals' empty p shells aren't projected on, so their neighbours' counts and shares take in part of that weight.", "These states are calculated without spin–orbit coupling, which would split Pb 6p, and could mix or swap the make-up of the band edges.", "The remaining notes are on the crystal's structure and ground state.", "Nearly all the compounds of Fr from which the hull is built are copies of like elements' compounds, so a missing competing phase is likelier than usual.", "The ground state's two gaps alone don't show whether spin–orbit coupling has inverted the bands.", "Without spin–orbit coupling, the gap in r²SCAN+rVV10 of a compound of Pb, Bi or Po can be far wider than the real one, as it is in PbTe and Bi₂Te₃.", "With spin–orbit coupling a gap in r²SCAN+rVV10 is usually too narrow, unless the bands are inverted, so it needn't be nearer the real one than the gap without."], "values": {"filled_shells": {"Pb 6s": {"electrons_per_atom": 1.8, "centre_eV": -8.12, "lower_mark_eV": -11.2, "upper_mark_eV": -4.3}, "Pb 6p": {"electrons_per_atom": 2.3, "centre_eV": null, "lower_mark_eV": null, "upper_mark_eV": -0.9}, "As 4s": {"electrons_per_atom": 1.7, "centre_eV": -10.14, "lower_mark_eV": -11.7, "upper_mark_eV": -6.6}, "As 4p": {"electrons_per_atom": 3.8, "centre_eV": -1.98, "lower_mark_eV": -5.9, "upper_mark_eV": -0.8}}, "shares_within_0.3_eV_of_the_valence_band_top_percent": {"As 4p": 64, "Pb 6p": 14, "Pb 6s": 9, "As 4s": 1, "the rest": 12}, "shares_within_0.3_eV_of_the_conduction_band_bottom_percent": {"Pb 6p": 43, "As 4p": 23, "As 4s": 10, "Pb 6s": 5, "the rest": 19}, "shares_of_the_highest_filled_state_percent": {"As 4p": 70, "Pb 6s": 12, "Pb 6p": 7, "the rest": 10}, "shares_of_the_lowest_empty_state_percent": {"Pb 6p": 46, "As 4p": 31, "As 4s": 9, "the rest": 14}}, "structure": {"cell": {"a": 4.355, "c": 20.867}, "sites": [["Fr", "3a", 0, 0, 0], ["Pb", "3a", 0, 0, 0.484], ["As", "3a", 0, 0, 0.2139]], "relaxed_in": "r²SCAN+rVV10", "starting_structure": "a guess, made by putting other elements into another crystal's structure, with its cell estimated from like compounds, by learned potentials and a fit to DFT's volumes"}, "ground_state": {"method": "r²SCAN+rVV10", "program": "our DFT code", "energy_above_hull_meV_per_atom": 0, "magnetic_order": "none"}, "notes_on_the_results": {"notes": ["Part of Pb 6p lies far down, among the s bands, which pull its lower mark down to −8.9 eV, and can pull its centre too, which comes out at −2.52 eV, so neither is given as a value."]}, "run_times": {"this_property": ["Our DFT code, r²SCAN+rVV10 single point with density of states (3 atoms, 8×8×8 k-mesh, 15×15×15 k-mesh for the density of states): 21 s on 16 vCPUs (Intel Xeon)."]}}